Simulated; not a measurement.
{"formula": "Sc4RuRh3", "space_group": "Pmmm", "property": "electric field gradients and quadrupole couplings", "method": {"name": "r²SCAN", "program": "dft", "known_error": "In our tests on 74 crystals, 83 quadrupole couplings of various elements lay typically 10% from the measured ones, and within 25% four times in five, though small ones can be far off."}, "notes": ["The gradients are for atoms at rest. Vzz is the tensor's principal value of largest size. A coupling is the size of eQVzz/h, for the isotope's tabulated quadrupole moment Q (Stone, IAEA, INDC(NDS)-0833, 2021). A site's number counts its element's sites in the structure's order."], "caution": "Some of these results are doubtful; see the notes after them.", "structure": {"cell": {"a": 3.209, "b": 4.53, "c": 9.046}, "sites": [["Sc", "1a", 0, 0, 0], ["Sc", "1c", 0, 0, 0.5], ["Sc", "2r", 0, 0.5, 0.246], ["Ru", "1f", 0.5, 0.5, 0], ["Rh", "1h", 0.5, 0.5, 0.5], ["Rh", "2s", 0.5, 0, 0.2519]], "relaxed_in": "r²SCAN", "starting_structure": "a calculated one from the Alexandria database"}, "values": {"sites": {"Sc1": {"Vzz_1e21_V_per_m2": 0.58, "asymmetry": 0.85, "Vzz_axis": "along c", "isotope": "45Sc", "quadrupole_coupling_size_MHz": 3.11, "highest_NQR_line_MHz": 0.615}, "Sc2": {"Vzz_1e21_V_per_m2": -0.11, "asymmetry": 0.25, "Vzz_axis": "along a", "isotope": "45Sc", "quadrupole_coupling_size_MHz": 0.585, "highest_NQR_line_MHz": 0.124}, "Sc3": {"Vzz_1e21_V_per_m2": 0.32, "asymmetry": 0.38, "Vzz_axis": "along b", "isotope": "45Sc", "quadrupole_coupling_size_MHz": 1.72, "highest_NQR_line_MHz": 0.362}, "Ru": {"Vzz_1e21_V_per_m2": -3.85, "asymmetry": 0.34, "isotope": "101Ru", "quadrupole_coupling_size_MHz": 42.8, "highest_NQR_line_MHz": 12.6}, "Rh1": {"Vzz_1e21_V_per_m2": -0.91, "asymmetry": 0.98}, "Rh2": {"Vzz_1e21_V_per_m2": 2.29, "asymmetry": 0.17}}}, "ground_state": {"method": "r²SCAN", "program": "dft", "energy_above_hull_meV_per_atom": 0, "magnetic_order": "none"}, "notes_on_the_results": {"notes": ["At Sc1, a coarser mesh of k-points changes the gradient by 6%.", "At Sc2, a coarser mesh of k-points changes the gradient by 23%.", "At Sc3, a coarser mesh of k-points changes the gradient by 8%.", "At Ru, Rh1 and Rh2, a coarser mesh of k-points may change the gradient by up to a quarter, or by 0.04 × 10²¹ V/m² where it is small.", "Where the asymmetry is near 1, Vzz's sign and axis say little."]}, "run_times": {"this_property": ["r²SCAN single point with electric field gradients, 2 runs (8 atoms): 15 s (1,400 k-points) and 27 s (2,964 k-points) on 16 vCPUs (AMD EPYC)."]}}